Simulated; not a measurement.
{"formula": "K6Zn3F14", "space_group": "P3", "property": "magnetic ordering temperature, exchange couplings and magnons", "method": {"name": "r²SCAN linear response, with a classical Monte Carlo", "program": "The DFT code and UppASD 6.0.2", "known_error": "Our tests had too few crystals with such spins to give its error."}, "notes": ["These values belong to the calculated collinear order, which may well not be the real one, and another order would have others.", "The spins are turned slightly, with all the electrons free to relax, and the energy is mapped on E = −Σ J e·e over pairs of unit vectors, so a positive J favours parallel spins.", "The response is on a k-mesh of 243 points, with 242 empty bands and a smearing of 0.1 eV.", "The Curie–Weiss temperature is much rougher than an ordering temperature, and can have the wrong sign where couplings compete.", "An element's sites are numbered as they come in the structure.", "The remaining notes are on the crystal's structure and ground state.", "r²SCAN can choose the wrong magnetic order, or give one to a crystal that really has none."], "caution": "Some of these results are doubtful; see the notes after them.", "values": {"curie_temperature_K": null}, "structure": {"cell": {"a": 9.272, "c": 5.434}, "sites": [["K", "3d", 0.0394, 0.4587, 0], ["K", "3d", 0.2809, 0.2143, 0.4782], ["Zn", "1a", 0, 0, 0.0326], ["Zn", "1b", "1/3", "2/3", 0.559], ["Zn", "1c", "2/3", "1/3", 0.6846], ["F", "1a", 0, 0, 0.6889], ["F", "1b", "1/3", "2/3", 0.214], ["F", "3d", 0.0496, 0.2058, 0.1771], ["F", "3d", 0.1885, 0.7319, 0.6993], ["F", "3d", 0.4756, 0.2695, 0.8836], ["F", "3d", 0.5355, 0.1413, 0.4896]], "relaxed_in": "r²SCAN", "starting_structure": "a calculated one from the Alexandria database"}, "ground_state": {"method": "r²SCAN", "program": "dft", "energy_above_hull_meV_per_atom": 76, "magnetic_order": "ferromagnetic", "kind_of_order_is_decided_in_this_method": false}, "notes_on_the_results": {"notes": ["None of the figures below is given as a value, since its spins lie on molecules or small clusters, whose atoms turn together, and the model takes each atom for a spin of its own.", "In this calculation it is an insulator, with a gap of 0.13 eV. That is judged on a k-mesh, between whose points so narrow a gap may close. Its spins are Zn3 0.64, F5 0.23 and F6 0.21 μB, with what they induce around them.", "The chief couplings in meV, each with the first atom's number of such neighbours: Zn3–F5 +93.6 (3 at 1.90 Å); Zn3–F6 +92.9 (3 at 1.90 Å), +0.07 (3 at 4.65 Å); F5–F6 +0.45 (1 at 2.64 Å), −0.49 (1 at 2.67 Å), +27.0 (1 at 3.80 Å); F5–F5 −0.8 (2 at 2.70 Å), +0.03 (2 at 7.78 Å); F6–F6 −0.7 (2 at 2.73 Å).", "All of one atom's couplings add up to: Zn3 +559, F5 +119, F6 +119 meV. The model fades them out between 7 and 14 Å, and each sum is of the faded ones, though the chief couplings are given whole.", "In the model this order is stable against every small turn, so no spiral, canting or other order lies lower.", "In a classical Monte Carlo (UppASD) it is disordered even at a twenty-fifth of the 935 K of mean field, so no ordering temperature or magnons are given. Its couplings of over a twentieth of the strongest join the spins only into small groups. The Curie–Weiss temperature is +911 K for these classical spins.", "With the same couplings, quantum spins that all had one S would have mean-field and Curie–Weiss temperatures (S + 1)/S times as large as these classical ones. But the model's moments differ in size, and if the real spins do too, no such factor holds.", "The remaining notes are on the crystal's structure and ground state.", "The magnetic order is undecided, since the lowest states are too close to rank with confidence.", "The Zn ions lie on a symmetry axis and, by a rough count from the net moment, may have their d level partly filled. Uniform strains that split it led to no clearly lower state, but no run started from a Jahn–Teller distortion that alternates from ion to ion. So r²SCAN could have missed a gap that needs such a distortion, or an order of the orbitals or charges.", "In r²SCAN, a gap as narrow as this crystal's is often half the real one, or less."]}, "run_times": {"this_property": ["r²SCAN single point (23 atoms, 36 k-points, spin-polarised, light settings): 77 s on 4 vCPUs (Intel Xeon).", "r²SCAN single point with exchange couplings (23 atoms, 243 k-points, spin-polarised): 86 min on 16 vCPUs (Intel Xeon).", "UppASD, classical Heisenberg Monte Carlo temperature scan with the model's ground state and spin waves (7 spins and 674 couplings per cell, supercells of some thousands of spins): 7 s on 16 vCPUs (AMD EPYC).", "Together these used 23 vCPU-hours."]}}